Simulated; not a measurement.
{"formula": "Bi2Cu2O2TeS", "space_group": "P4mm", "property": "surface energy and band edges", "of": {"face": "(1 0 1)", "terminations": ["Te, with O at 0.57 Å beneath it as cut", "S, with Cu at 0.50 Å beneath it as cut"]}, "method": {"name": "r²SCAN on a slab, with HSE06 for the band edges that are marked so", "program": "dft", "known_error": "In our tests on ten faces, ionisation energies were on average 0.4 eV off in HSE06 and 0.8 in r²SCAN, and up to 1.1 and 1.7 too low (MgO), and seven faces' affinities 0.3 and 0.4 eV off on average, and up to 0.9 and 1.2; the surface energy is untested."}, "notes": ["The band edges given are the crystal's own.", "The surface stress is rough: in our test on one face of a metal, it went from 0.8 to 1.9 N/m with the mesh and the thickness.", "The cut breaks 5.1 Bi–O (2.30 to 2.37 Å), 5.1 Bi–Te (3.34 Å), 2.5 Cu–S (2.34 Å) and 2.5 Cu–Te (2.71 Å) bonds per nm², besides 5.1 Bi–S (3.28 Å) and 5.1 Cu–Cu (2.79 Å) contacts, for the two new faces together.", "The slab's two sides differ, so its energy and stress are their means, and any pair of numbers is in the order of the terminations.", "The slab is bare and stoichiometric. A learned potential (PET-OMat) chose its cut and starting positions, from which r²SCAN relaxed it, with its middle held. A reconstruction may have been missed.", "The remaining notes are on the crystal's structure and ground state.", "r²SCAN binds monovalent Cu in oxides too weakly against divalent Cu and the metal, by about 0.1 eV for each Cu atom in our test against measurement. So it makes Cu₂O unstable against CuO and Cu, though the real one is stable.", "The ground state's two gaps alone don't show whether spin–orbit coupling has inverted the bands.", "r²SCAN puts Cu's and Ag's filled d levels too high, so such a compound's gap is typically 0.6 to 1.1 eV too narrow, and can close.", "With spin–orbit coupling a gap in r²SCAN is usually too narrow, unless the bands are inverted, so it needn't be nearer the real one than the gap without."], "caution": "Some of these results are doubtful; see the notes after them.", "structure": {"cell": {"a": 3.95, "c": 9.153}, "sites": [["Bi", "1a", 0, 0, 0], ["Bi", "1b", 0.5, 0.5, 0.2714], ["Cu", "2c", 0.5, 0, 0.6741], ["O", "2c", 0.5, 0, 0.1291], ["Te", "1a", 0, 0, 0.4708], ["S", "1b", 0.5, 0.5, 0.8112]], "relaxed_in": "r²SCAN", "starting_structure": "a calculated one from the Open Quantum Materials Database", "slab": {"atoms": 40, "thickness_A": 18.1, "surface_cell": {"a": 3.95, "b": 9.97, "gamma": 90.0}}}, "values": {"mean_surface_energy_J_per_m2": 0.55, "ionisation_energy_eV": [4.92, 4.85], "electron_affinity_eV": [4.64, 4.57], "ionisation_energy_hse06_eV": [5.2, 5.09], "electron_affinity_hse06_eV": [4.65, 4.54], "work_function_eV": [4.41, 4.33], "mean_tensile_surface_stress_averaged_over_directions_N_per_m": -0.1, "outer_atoms_move_out_from_slab_middle_A": [{"Te": 0.17}, {"S": -0.09}]}, "ground_state": {"method": "r²SCAN", "program": "dft", "energy_above_hull_meV_per_atom": 20, "magnetic_order": "none"}, "notes_on_the_results": {"notes": ["The slab has no gap, because its faces have states of their own or charge passes between them. Moments or a larger reconstruction could open a gap and lower the energy.", "In the slab's middle the Fermi level lies 0.2 eV above the crystal's gap. In a thick crystal, charge would pass between the face and the inside and bend the bands, so the ionisation energy and the affinity may be too high by about as much.", "HSE06 was run on a mesh that is coarse for a slab with no gap, so its band edges are less sure.", "The values leave out spin–orbit coupling, which takes the crystal's gap from 0.28 to 0.05 eV, and can move both band edges. If it inverts the bands, the real face may have states that cross the gap.", "Another cut of this face gives 0.45 J/m², as the mean of its two sides."]}, "run_times": {"this_property": ["The learned potential PET-OMat, first guess at the structure, which DFT may not use (8 atoms): 6 s on 4 vCPUs (AMD EPYC).", "The learned potential PET-OMat, screening and relaxations of candidate slabs, 3 runs (at most 128 atoms): from 20 s (1 face) to 3.7 min (13 faces) on 16 vCPUs (AMD EPYC), summing to 4.9 min.", "r²SCAN single point, 14 runs (cell with vacuum): from 25 s (24 atoms, 32 k-points) to 5.7 min (40 atoms, 84 k-points) on 16 vCPUs, summing to 28 min.", "r²SCAN single point, 10 runs: from 24 s (8 atoms, 240 k-points) to 2.3 min (8 atoms, 1,512 k-points) on 4 vCPUs (Intel Xeon), summing to 9.4 min.", "r²SCAN relaxation in a fixed cell, 12 runs (cell with vacuum): from 39 s (32 atoms, 12 k-points, 6 steps) to 3.1 min (48 atoms, 30 k-points, 7 steps) on 16 vCPUs, summing to 14 min.", "r²SCAN single point with band energies, 2 runs (bands at 21 k-points, cell with vacuum): 82 s (40 atoms, 84 k-points) and 3.2 min (48 atoms, 70 k-points) on 16 vCPUs.", "r²SCAN single point with band energies, 2 runs (8 atoms, bands at 1 k-point): 10 s (147 k-points) and 13 s (128 k-points) on 4 vCPUs (Intel Xeon).", "HSE06 single point with band energies (8 atoms, 147 k-points, bands at 4 k-points): 27 s on 16 vCPUs (Intel Xeon).", "HSE06 single point (8 atoms, 147 k-points): 44 s on 16 vCPUs (AMD EPYC).", "HSE06 single point with band energies (8 atoms, 147 k-points, bands at 5 k-points): 43 s on 16 vCPUs (AMD EPYC).", "HSE06 single point, 4 runs (cell with vacuum): from 80 s to 2.1 min (both of those: 24 atoms, 18 k-points) on 16 vCPUs, summing to 7.2 min.", "Together these used 17 vCPU-hours.", "These runs were for 4 cuts of its faces together."]}}